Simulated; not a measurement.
{"formula": "PrCo2Ge2", "space_group": "I4/mmm", "property": "Raman spectrum", "method": {"name": "harmonic modes at Γ, from force constants by displacements in r²SCAN", "program": "Our DFT code, with our own scripts for the modes and their symmetries", "known_error": "In our tests on 8 metals, half of 23 measured Raman lines were met within 2.1%, but three were 13 to 15% off."}, "notes": ["Only a few kinds of bond are examined in naming a mode's motion, so it may also stretch others.", "The lines' areas aren't calculated.", "The magnetic order has less symmetry than the atoms, and the modes are averaged over its domains, so any splitting that it causes is left out.", "Scattering by magnons is left out.", "The k-points can move a metal's low modes far: in our tests a denser mesh raised one by half in one metal, and made a large imaginary one real in another.", "Our tests of these vibrations against measurement had no crystal with a partly filled 4f shell in the core.", "The remaining notes are on the crystal's structure and ground state.", "Pr is calculated as trivalent, with its 4f electrons held in the core, so their moment and levels are left out. Its PAW file is pslibrary's, regenerated with an added f projector that was set by agreement with VASP.", "r²SCAN can give a metal moments that are too large, or that the real one lacks, and can choose the wrong order."], "caution": "Some of these results are doubtful; see the notes after them.", "values": {"lines_allowed_by_symmetry": 4, "strongest_line_cm-1": null, "strongest_line_percent_of_area": null, "strongest_line_efficiency_1e-9_per_cm_per_sr": null, "total_efficiency_1e-9_per_cm_per_sr": null, "lines": [{"frequency_cm-1": 133, "symmetry": "Eg", "kinetic_energy_and_motion": "Ge 57%, Co 43%"}, {"frequency_cm-1": 195, "symmetry": "B1g", "kinetic_energy_and_motion": "Co 100%"}, {"frequency_cm-1": 203, "symmetry": "A1g", "kinetic_energy_and_motion": "Ge 100%"}, {"frequency_cm-1": 274, "symmetry": "Eg", "kinetic_energy_and_motion": "Co 57%, Ge 43%; stretches Co–Ge"}], "optical_modes_by_where_symmetry_allows_them": {"Raman": "A1g + B1g + 2Eg", "infrared": "2A2u + 2Eu"}}, "structure": {"cell": {"a": 4.106, "c": 10.023}, "sites": [["Pr", "2a", 0, 0, 0], ["Co", "4d", 0, 0.5, 0.25], ["Ge", "4e", 0, 0, 0.3644]], "relaxed_in": "r²SCAN", "starting_structure": "a calculated one from the Materials Project"}, "ground_state": {"method": "r²SCAN", "program": "our DFT code", "energy_above_hull_meV_per_atom": 0, "magnetic_order_without_4f_moments": "antiferromagnetic"}, "notes_on_the_results": {"notes": ["In r²SCAN the crystal has no gap, so any laser would be in resonance.", "A separate calculation of its harmonic spectrum, by frozen waves, found no imaginary mode at its own wavevectors.", "The remaining notes are on the crystal's structure and ground state.", "In its magnetic order, a distortion strains the crystal by up to 1.2%, which is averaged out in the structure that is given."]}, "run_times": {"this_property": ["Our DFT code, r²SCAN finite-difference Γ-point phonons with their ground state (10 atoms, 560 k-points, spin-polarised): 18 min on 16 vCPUs (Intel Xeon)."]}}